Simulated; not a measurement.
{"formula": "ZnO", "crystal": "ZnO", "space_group": "P6_3mc", "property": "how much a point defect lowers the lattice thermal conductivity", "of": {"defect": "Nb on Zn's site", "site": "2b (0.3333, 0.6667, -0.0003)", "charge": 3, "unpaired_electrons": 0, "guest's_distance_from_that_site_in_r²SCAN_Å": 0.06, "masses_amu": {"Nb": 92.9, "Zn": 65.4}, "1e20_per_cm3_as_percent_of_the_atoms": 0.12}, "series": ["Defects on Zn's site in ZnO, at a charge of +3, as scatterers of heat", "Nb on Zn's site in ZnO, at each charge, as a scatterer of heat", "Nb on Zn's site in different crystals, at a charge of +3, as a scatterer of heat"], "method": {"programs": "VASP 6.6.1 for the forces, phono3py 4.13 for three-phonon scattering and the Boltzmann equation, FourPhonon 1.3 for four-phonon scattering, and our own scripts for the sum over the three lowest branches, isotope scattering (by Tamura's formula), relaxations, force constants and T-matrix", "steps": ["The defect's spin and starting structure were taken from a separate search of ours in VASP, among several structures. By that search's energies in r²SCAN, set against HSE06's band edges, this is its stable charge for Fermi levels from 0 to 1.89 eV above the valence-band top, in a gap of 2.54 eV.", "It was relaxed in r²SCAN in supercells of 72 and 192 sites, and from r²SCAN's structure in HSE06 and in PBEsol in 72, each at that method's own lattice constants, in a uniform background charge. Since one k-point can distort a defect in the small supercell, r²SCAN relaxed it there with 3 symmetric ones, and the force that one alone then leaves was taken out of the other two methods' relaxations. Its distances and stretching constants are given for the large supercell in r²SCAN, and for the small one in the other two.", "In each of those, force constants were calculated for the guest and its first neighbours, and for any far-moved or spin-bearing atoms and their neighbours, by moves of ±0.02 Å, with symmetry used for equivalent atoms. In r²SCAN's small supercell that was done for the nearest 18 atoms, out to about the second neighbours, and every method takes the outer ones' part from there. HSE06 and PBEsol take the change from the small supercell to the large one from r²SCAN. Further out, to about 9 Å, the change in the force constants comes from the defect's strain and the pure crystal's third-order constants.", "Each phonon's rate of scattering is the T-matrix's, which holds to all orders for one defect in an endless crystal (after Mingo and others, 2010). It's averaged over the defect's orientations, multiplied by the concentration, and added to the phonon's other rates. A rate that is given for a frequency is a weighted mean over the phonons within about 12% of it, each scaled to it as the fourth power (or within about 20% and as the square, for the pure crystal's). So near a sharp resonance it can be far from the rate at that very frequency. Mass and bonds interfere, so their separate parts don't add up to the whole. A resonance here is a frequency at which one scattering channel's phase shift rises through an odd multiple of π/2, where that channel scatters as strongly as it can. It may be sharp or very broad, and is counted only if the shift goes on by at least 0.1π before it falls back. The shifts are found with the crystal's spectrum smoothed over about 0.2% of its highest frequency, so a resonance that needs a sharper feature of that spectrum, such as a flat band's edge, isn't counted. In 200 tests on coarser grids of frequencies and wavevectors, 96% gave the same result within 3%. In the others the lowest resonance moved by up to 60%, or was found on only one grid.", "The pure crystal was relaxed in each method, at 0 K and with no thermal expansion. HSE06's was relaxed in r²SCAN with the hybrid's change in the forces and stress added, as found in a supercell of 72 atoms.", "Its harmonic force constants come from moving each atom by ±0.02 Å, in r²SCAN in a supercell of 192 atoms. HSE06's and PBEsol's are those, plus the method's own difference from r²SCAN in 72 atoms. Each supercell has one k-point, away from Γ, and a cutoff of 420 eV. The dipoles' long-range part has VASP's Born charges in PBEsol, and the electronic permittivity in r²SCAN from our DFT code. It's multiplied by 1.09 in HSE06 and 0.88 in PBEsol, as fitted to their distant force constants.", "Its third- and fourth-order constants were fitted to the forces in small, randomly shaken supercells, in r²SCAN and in PBEsol. HSE06 has no fit of its own. It takes r²SCAN's, with the third order multiplied by 0.94, the ratio of the two methods' cubic forces in one shaken supercell.", "The conductivity is the lattice's alone, with three-phonon, four-phonon and natural isotope scattering, and is a mean over directions unless one is named. Relaxation times were summed over a mesh of 10,625 wavevectors, except in the three lowest branches, which our own script summed over 6,000 distinct ones that crowd towards Γ. There the three- and four-phonon rates are interpolated, with the three-phonon ones near Γ calculated on meshes two and four times as fine. For longer waves than were calculated, both are taken to fall as the square of the frequency. What the full solution of the Boltzmann equation adds to the relaxation times' result was taken from a mesh of 2,025 wavevectors, and the tunnelling between branches was added."], "known_error": "This method missed our pass mark against measurements at 300 K. For 11 impurities that give few free carriers, r²SCAN's added thermal resistivity is typically off by a factor of 1.6, either way, where the mark was 1.5. The worst three are off by 2.5 to 3, and the conductivity itself typically by 22%. Of 21 pairs of their samples that differ clearly, 15 are in the right order. A twelfth impurity gave no result. No oxide is in that check. It's much worse for dopants that give free carriers. For five in Si, 3C-SiC and GaN, the measured added resistivity is typically four times r²SCAN's, and can be far more, probably because the carriers' own scattering is left out. So these values aren't those of a crystal with that many free carriers. The change in the force constants is cut off beyond the nearest atoms, in every method alike. Against r²SCAN's own forces for a frozen sound wave, on ten dopants, that put the bonds' part of the scattering off by about 10% in the middle of the acoustic band, and by a typical factor of 1.5 (2.7 at worst) at the lowest frequencies tested, either way. Against published calculations of 12 defects, r²SCAN's added resistivity is within 40% for nine. For three shallow dopants it's about two to four times smaller than theirs, which we haven't explained."}, "results": {"r²SCAN": {"mean_conductivity_at_300_K_without_free_carriers_W_per_m_K": {"pure": 45.6, "1e17 per cm³": 45.5, "1e18 per cm³": 44.5, "1e19 per cm³": 38.4, "1e20 per cm³": 21.5, "1e21 per cm³": 7.54}, "defects_per_cm3_that_lower_it_by": {"a tenth": 5.4e+18, "half": 8.5e+19}, "with_1e20_defects_per_cm3": {"fall_at_300_K_percent": 53, "added_thermal_resistivity_at_300_K_m_K_per_kW": 25, "conductivity_at_300_K_with_part_of_the_scattering_W_per_m_K": {"the change of mass alone": 42.9, "the change of the bonds alone": 22.1}, "other_conductivities_W_per_m_K": {"across c, at 300 K": {"pure": 44.1, "with_defects": 21.7}, "along c, at 300 K": {"pure": 48.6, "with_defects": 21.1}, "at 200 K": {"pure": 77.9, "with_defects": 29.0}, "at 400 K": {"pure": 31.5, "with_defects": 17.2}, "at 600 K": {"pure": 18.9, "with_defects": 12.2}, "with boundaries that limit free paths to 20 nm, at 300 K": {"pure": 11.0, "with_defects": 7.63}, "with boundaries that limit free paths to 100 nm, at 300 K": {"pure": 22.2, "with_defects": 12.1}, "with boundaries that limit free paths to 1000 nm, at 300 K": {"pure": 36.3, "with_defects": 17.1}}, "below_which_half_of_the_heat_is_carried_by_relaxation_times_at_300_K": {"frequency_THz": {"pure": 2.4}, "free_path_nm": {"pure": 98}}, "mean_scattering_rates_of_phonons_at_300_K_per_ns": {"1.5 THz": {"by_the_defects": 27, "by_their_mass_alone": 0.21, "by_their_bonds_alone": 20, "in_the_pure_crystal": 14}, "2 THz": {"by_the_defects": 70, "by_their_mass_alone": 0.93, "by_their_bonds_alone": 63, "in_the_pure_crystal": 22}, "3 THz": {"by_the_defects": 110, "by_their_mass_alone": 9.5, "by_their_bonds_alone": 110, "in_the_pure_crystal": 72}, "4 THz": {"by_the_defects": 100, "by_their_mass_alone": 8.0, "by_their_bonds_alone": 100, "in_the_pure_crystal": 120}}}, "lowest_resonance": {"frequency_THz": 2.0}, "the_guest's_neighbours": [{"to": "4 O", "distance_Å": 1.87, "stretching_constant_eV_per_Å2": 22.3}], "Zn's_neighbours_in_the_pure_crystal": [{"to": "3 O", "distance_Å": 1.97, "stretching_constant_eV_per_Å2": 6.0}, {"to": "1 O", "distance_Å": 1.98, "stretching_constant_eV_per_Å2": 5.6}], "principal_stiffnesses_against_moving_that_atom_alone_eV_per_Å2": {"Nb": [37.4, 43.2, 43.2], "Zn in the pure crystal": [10.8, 11.5, 11.5]}}, "HSE06": {"mean_conductivity_at_300_K_without_free_carriers_W_per_m_K": {"pure": 51.5, "1e17 per cm³": 51.4, "1e18 per cm³": 50.5, "1e19 per cm³": 43.9, "1e20 per cm³": 25.6, "1e21 per cm³": 9.79}, "defects_per_cm3_that_lower_it_by": {"a tenth": 6e+18, "half": 9.8e+19}, "with_1e20_defects_per_cm3": {"fall_at_300_K_percent": 50, "added_thermal_resistivity_at_300_K_m_K_per_kW": 20, "conductivity_at_300_K_with_part_of_the_scattering_W_per_m_K": {"the change of mass alone": 48.5, "the change of the bonds alone": 26.3}, "other_conductivities_W_per_m_K": {"across c, at 300 K": {"pure": 50.4, "with_defects": 26.1}, "along c, at 300 K": {"pure": 53.7, "with_defects": 24.6}, "at 200 K": {"pure": 88.8, "with_defects": 35.8}, "at 400 K": {"pure": 35.4, "with_defects": 20.1}, "at 600 K": {"pure": 21.1, "with_defects": 14.0}, "with boundaries that limit free paths to 20 nm, at 300 K": {"pure": 11.0, "with_defects": 7.59}, "with boundaries that limit free paths to 100 nm, at 300 K": {"pure": 22.6, "with_defects": 12.4}, "with boundaries that limit free paths to 1000 nm, at 300 K": {"pure": 39.1, "with_defects": 18.8}}, "below_which_half_of_the_heat_is_carried_by_relaxation_times_at_300_K": {"frequency_THz": {"pure": 2.3}, "free_path_nm": {"pure": 140}}, "mean_scattering_rates_of_phonons_at_300_K_per_ns": {"1.5 THz": {"by_the_defects": 9.9, "by_their_mass_alone": 0.18, "by_their_bonds_alone": 8.5, "in_the_pure_crystal": 11}, "2 THz": {"by_the_defects": 43, "by_their_mass_alone": 0.76, "by_their_bonds_alone": 32, "in_the_pure_crystal": 18}, "3 THz": {"by_the_defects": 120, "by_their_mass_alone": 11, "by_their_bonds_alone": 120, "in_the_pure_crystal": 66}, "4 THz": {"by_the_defects": 110, "by_their_mass_alone": 9.2, "by_their_bonds_alone": 110, "in_the_pure_crystal": 130}}}, "lowest_resonance": {"frequency_THz": 2.3}, "the_guest's_neighbours": [{"to": "4 O", "distance_Å": 1.86, "stretching_constant_eV_per_Å2": 23.2}], "Zn's_neighbours_in_the_pure_crystal": [{"to": "3 O", "distance_Å": 1.98, "stretching_constant_eV_per_Å2": 5.6}, {"to": "1 O", "distance_Å": 1.99, "stretching_constant_eV_per_Å2": 5.2}], "principal_stiffnesses_against_moving_that_atom_alone_eV_per_Å2": {"Nb": [40.3, 45.8, 45.8], "Zn in the pure crystal": [10.6, 11.4, 11.4]}}, "PBEsol": {"mean_conductivity_at_300_K_without_free_carriers_W_per_m_K": {"pure": 44.0, "1e17 per cm³": 43.9, "1e18 per cm³": 43.0, "1e19 per cm³": 37.6, "1e20 per cm³": 21.8, "1e21 per cm³": 7.99}, "defects_per_cm3_that_lower_it_by": {"a tenth": 6.1e+18, "half": 9.7e+19}, "with_1e20_defects_per_cm3": {"fall_at_300_K_percent": 50, "added_thermal_resistivity_at_300_K_m_K_per_kW": 23, "conductivity_at_300_K_with_part_of_the_scattering_W_per_m_K": {"the change of mass alone": 41.4, "the change of the bonds alone": 22.4}, "other_conductivities_W_per_m_K": {"across c, at 300 K": {"pure": 42.8, "with_defects": 22.0}, "along c, at 300 K": {"pure": 46.3, "with_defects": 21.2}, "at 200 K": {"pure": 75.2, "with_defects": 29.9}, "at 400 K": {"pure": 30.4, "with_defects": 17.2}, "at 600 K": {"pure": 17.9, "with_defects": 12.0}, "with boundaries that limit free paths to 20 nm, at 300 K": {"pure": 10.4, "with_defects": 7.23}, "with boundaries that limit free paths to 100 nm, at 300 K": {"pure": 20.8, "with_defects": 11.6}, "with boundaries that limit free paths to 1000 nm, at 300 K": {"pure": 34.5, "with_defects": 16.9}}, "below_which_half_of_the_heat_is_carried_by_relaxation_times_at_300_K": {"frequency_THz": {"pure": 2.2}, "free_path_nm": {"pure": 110}}, "mean_scattering_rates_of_phonons_at_300_K_per_ns": {"1.5 THz": {"by_the_defects": 17, "by_their_mass_alone": 0.23, "by_their_bonds_alone": 13, "in_the_pure_crystal": 13}, "2 THz": {"by_the_defects": 63, "by_their_mass_alone": 1.1, "by_their_bonds_alone": 51, "in_the_pure_crystal": 22}, "3 THz": {"by_the_defects": 100, "by_their_mass_alone": 9.2, "by_their_bonds_alone": 100, "in_the_pure_crystal": 77}, "4 THz": {"by_the_defects": 94, "by_their_mass_alone": 7.2, "by_their_bonds_alone": 94, "in_the_pure_crystal": 120}}}, "lowest_resonance": {"frequency_THz": 2.0}, "the_guest's_neighbours": [{"to": "4 O", "distance_Å": 1.87, "stretching_constant_eV_per_Å2": 21.6}], "Zn's_neighbours_in_the_pure_crystal": [{"to": "4 O", "distance_Å": 1.97, "stretching_constant_eV_per_Å2": 5.6}], "principal_stiffnesses_against_moving_that_atom_alone_eV_per_Å2": {"Nb": [36.4, 41.5, 41.5], "Zn in the pure crystal": [10.4, 10.9, 10.9]}}}, "agreement": "At 300 K, 1e20 of these defects per cm³ lower the mean conductivity by 53% in r²SCAN, 50% in HSE06 and 50% in PBEsol. So the methods roughly agree on the added resistivity, whose largest value is 1.25 times the smallest. Beside that of the Zn that it replaces, the guest's mean stiffness is 266% higher in r²SCAN, 293% higher in HSE06 and 272% higher in PBEsol. In every method the change of the bonds alone scatters more than that of mass. The lowest resonance is at 2.0 THz in r²SCAN, 2.3 THz in HSE06 and 2.0 THz in PBEsol.", "structure": {"host": {"cell_in_Å": {"r²SCAN": {"a": 3.241, "c": 5.22}, "HSE06": {"a": 3.255, "c": 5.244}, "PBEsol": {"a": 3.236, "c": 5.225}}, "sites_in_r²SCAN": [["Zn", "2b", 0.3333, 0.6667, -0.0003], ["O", "2b", 0.3333, 0.6667, 0.3793]], "starting_structure": "a measured one from the Crystallography Open Database"}, "the_guest's_place_in_r²SCAN_as_fractions_of_the_cell": [0.333, 0.667, 0.989], "nearby_atoms_in_r²SCAN_in_Å_from_the_guest_with_x_along_a_and_y_in_the_plane_of_a_and_b": [["Nb", 0.0, 0.0, 0.0], ["O", 0.0, 0.0, 1.87], ["O", 1.55, -0.89, -0.53], ["O", 0.0, 1.79, -0.53], ["O", -1.55, -0.9, -0.53], ["O", 0.0, 0.0, -3.03], ["Zn", 1.67, -0.97, -2.74], ["Zn", 0.0, 1.93, -2.74], ["Zn", -1.68, -0.97, -2.74], ["Zn", -1.73, 2.9, 0.09], ["Zn", 1.65, -2.95, 0.09], ["Zn", 3.38, 0.05, 0.09], ["Zn", 1.73, 2.9, 0.09], ["Zn", -3.38, 0.05, 0.09], ["Zn", -1.65, -2.95, 0.09], ["Zn", 1.74, -1.0, 2.76], ["Zn", 0.0, 2.01, 2.76], ["Zn", -1.74, -1.0, 2.76]]}, "notes": {"on all the methods": ["These values are for this defect alone, spread at random, with no clusters or precipitates. The higher concentrations may be far more than the crystal can dissolve.", "A charged defect comes with free carriers or with other defects that balance its charge, and their own scattering is left out, as is any heat that carriers conduct. For a shallow dopant, the free carriers can scatter more than the dopant does.", "The charge's pull on the ions is included only within the supercell. In 16 tests in r²SCAN, carrying it on to 11 Å by Coulomb's law typically raised the added resistivity by about 10% (from −4 to +21%), so it's probably a little low here, unless other charges screen that pull. The rates at the lowest frequencies typically rose by half, and at most nearly threefold, while some others fell. In 56 more tests it moved the lowest resonance by over 10% in about a tenth, and at most by a factor of two.", "Spin–orbit coupling is left out.", "In r²SCAN, the added resistivity at 1e20 per cm³ changes by 3.6% without the finest mesh of wavevectors, by relaxation times, and by 35% if the second neighbours' own force constants come from the strain alone. So the change in the bonds reaches far, and some of it probably lies beyond the atoms that were moved.", "The pure crystal's own force constants and scattering rates were calculated once beforehand, in 715 core-hours, which the runs below leave out.", "VASP prints its BRMIX warning once in a charged cell's first, rough run, since that starts from neutral atoms' density. That one is harmless."]}, "run_times": ["r²SCAN relaxation in VASP, 5 runs (72 to 192 atoms): 493 to 2,601 s each on 32 vCPUs (AMD EPYC, Intel Xeon).", "r²SCAN relaxation in VASP (72 atoms): 138 s on 16 vCPUs (AMD EPYC).", "r²SCAN force constants in VASP, 2 runs (72 atoms): 2,641 to 2,961 s each on 16 vCPUs (AMD EPYC).", "the change in the force constants, and the supercell's stability, 8 runs: 1 to 2 s each on 4 vCPUs (AMD EPYC, Intel Xeon).", "r²SCAN force constants in VASP, 3 runs (192 atoms): 3,401 to 4,554 s each on 32 vCPUs (AMD EPYC, Intel Xeon).", "the T-matrix, and the Boltzmann equation in phono3py, 3 runs: 164 to 206 s each on 16 vCPUs (AMD EPYC, Intel Xeon).", "the scattering's phase shifts, for any resonances, 3 runs: 66 to 74 s each on 16 vCPUs (AMD EPYC, Intel Xeon).", "HSE06 relaxation in VASP, 2 runs (72 atoms): 296 to 1,674 s each on 32 vCPUs (AMD EPYC, Intel Xeon).", "HSE06 force constants in VASP, 3 runs (72 atoms): 1,425 to 1,876 s each on 32 vCPUs (AMD EPYC).", "PBEsol relaxation in VASP (72 atoms): 479 s on 16 vCPUs (AMD EPYC).", "PBEsol force constants in VASP (72 atoms): 1,161 s on 16 vCPUs (Intel Xeon)."]}